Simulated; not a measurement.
{"material": "amorphous Al₅₈Hf₃₀La₁₂ oxide", "family": "amorphous high-κ oxides", "design": {"base": "Al", "second": "Hf", "second_percent": 30, "third": "La", "third_percent": 12, "fourth": null, "fourth_percent": 0, "nitrogen": 0}, "nominal_atomic_percent": {"Al": 21.89, "Hf": 11.32, "La": 4.53, "O": 62.26}, "method": "One cell of this glass, which learned potentials quenched from the melt and DFT then relaxed. One cell's values scatter about the glass's. Springs kept the hot anions from pairing. So fast a quench leaves more disorder than a real glass has, and the composition may really crystallise or unmix. VASP then calculated the cells in r²SCAN+rVV10 at one k-point, without spin. A cell counts as relaxed if no force is over 0.15 eV/Å. A learned potential proposes how the ions follow a strain or a field, and directions in which it slides are pinned. That can leave one cell's modulus a fifth too high. The moduli are Voigt's averages, an upper bound. Neighbours are counted within 1.32 times the cation's usual distance to its three nearest anions, and their means are over the cations. The mean bond length averages each kind of bond's median. The formation energy is from the elements' crystals and molecules, whose runs had their own cutoff and k-meshes, with no correction. The electrons' responses are plain r²SCAN's. The spectrum is of independent electrons on a finer mesh, with the empty bands raised by HSE06's shift. Tauc's line is fitted where α is 30,000 to 200,000 per cm, and no gap is given where it ends well below the cells' lowest transitions. The index is at 633 nm, from ε∞ in a finite field, with that spectrum's dispersion.", "check_against_measurements": {"summary": "Against measurements on dense films and bulk glasses of oxides and oxynitrides, this method's mean error, and its root-mean-square error in a change, were: density 1% low and 5% (45 cases); Young's modulus 18% low and 21% (29 cases); index 1% high and 3% (34 cases); dielectric constant κ 3% low and 37% (76 cases); Tauc gap 13% low and 23% (31 cases, and 1 with no value). Over amorphous materials of all sorts, they were 1% high and 2% for 50 bond lengths, and 1% high and 13% for 53 coordination numbers. No formation energy or thermal conductivity was compared.", "properties": {"density": {"bar": "met", "least_change_taken_as_resolved": "12%"}, "Young's modulus": {"bar": "missed, with an error in a change of 21% (23% among films), against a bar of 11% and 64% for predicting no change", "least_change_taken_as_resolved": "26%"}, "refractive index": {"bar": "missed, with an error in a change of 4.1% among films, against a bar of 3.5% and 19% for predicting no change", "least_change_taken_as_resolved": "7%"}, "dielectric constant κ": {"bar": "missed, with an error in a change of 37% (45% among films), against a bar of 15% and 90% for predicting no change", "least_change_taken_as_resolved": "57%"}, "Tauc gap": {"bar": "missed, with an error in a change of 23%, against a bar of 9% and 39% for predicting no change", "least_change_taken_as_resolved": "26%"}, "mean bond length": {"bar": "missed, with an error in a change of 2.7% among films, against a bar of 2% and 22% for predicting no change", "least_change_taken_as_resolved": "4%"}, "mean coordination number": {"bar": "missed, with an error in a change of 13% (15% among films), against a bar of 10% and 69% for predicting no change", "least_change_taken_as_resolved": "17%"}}}, "atoms_in_the_cell": {"Al": 21, "Hf": 11, "La": 5, "O": 61}, "density_g_per_cm3": 5.974, "youngs_modulus_gpa": 137.334, "mean_coordination": 5.622, "mean_bond_length_angstrom": 2.05, "formation_energy_ev_per_atom": -3.471, "bulk_modulus_gpa": 125.176, "shear_modulus_gpa": 52.133, "failures": [], "structure_from_the_learned_potential": {"cubic_cell_side_angstrom": 10.536, "positions_angstrom": {"Al": [[7.349, 9.668, 5.249], [9.396, 0.195, 7.779], [0.395, 9.915, 4.971], [6.408, 10.324, 7.605], [8.13, 3.217, 8.49], [3.37, 6.229, 10.488], [2.525, 1.278, 0.914], [1.864, 4.382, 5.126], [3.319, 10.393, 3.439], [7.279, 2.145, 6.122], [2.887, 8.431, 5.711], [4.292, 3.429, 10.081], [6.842, 2.286, 0.718], [4.147, 2.303, 7.143], [1.053, 1.965, 2.993], [0.563, 6.873, 4.489], [5.805, 7.212, 5.836], [4.926, 0.374, 9.816], [5.706, 10.324, 2.362], [8.113, 7.705, 7.806], [10.342, 4.839, 10.404]], "Hf": [[2.146, 4.733, 2.19], [5.795, 4.75, 7.061], [4.556, 8.133, 8.598], [6.856, 5.624, 0.032], [8.437, 8.602, 2.99], [9.972, 1.411, 0.009], [1.156, 7.234, 8.04], [9.2, 5.293, 6.542], [7.839, 9.086, 0.095], [1.78, 10.39, 8.455], [8.793, 1.142, 3.346]], "La": [[0.972, 8.538, 1.135], [4.932, 6.98, 2.84], [5.425, 3.329, 3.729], [1.366, 3.423, 8.155], [8.905, 4.579, 2.686]], "O": [[2.657, 6.829, 1.43], [5.305, 1.093, 8.203], [3.58, 9.74, 9.664], [3.071, 4.531, 0.129], [6.707, 8.714, 1.746], [6.846, 4.495, 8.847], [4.254, 9.256, 2.484], [5.559, 2.813, 6.137], [0.793, 5.738, 9.301], [4.061, 4.77, 2.798], [2.223, 2.717, 1.82], [7.018, 8.047, 4.572], [8.664, 4.892, 0.32], [8.169, 2.466, 4.658], [8.179, 1.571, 7.573], [0.135, 1.301, 8.502], [1.098, 3.543, 3.794], [0.702, 4.874, 6.369], [4.291, 3.676, 8.33], [1.364, 7.527, 5.926], [9.539, 6.004, 4.587], [7.359, 6.485, 6.789], [7.43, 2.526, 2.319], [9.172, 7.842, 1.26], [4.283, 7.759, 4.971], [4.869, 6.489, 7.367], [5.069, 6.767, 10.371], [1.909, 5.842, 4.012], [5.706, 8.769, 6.966], [3.044, 3.443, 5.984], [2.718, 1.389, 7.651], [6.045, 0.668, 0.764], [2.899, 8.861, 7.416], [8.101, 9.427, 7.233], [9.697, 7.021, 7.5], [8.998, 10.287, 1.685], [5.77, 3.664, 0.455], [1.3, 0.41, 10.521], [6.566, 0.491, 5.952], [7.104, 10.395, 3.482], [0.166, 8.381, 3.591], [3.841, 1.742, 10.41], [0.375, 3.159, 10.287], [7.707, 3.877, 6.66], [7.676, 7.387, 9.502], [9.59, 4.144, 8.246], [8.139, 2.298, 10.077], [0.205, 0.971, 4.185], [2.936, 6.944, 9.002], [2.312, 9.814, 4.779], [9.045, 9.851, 4.671], [6.875, 5.705, 2.074], [6.165, 9.557, 9.336], [0.785, 8.687, 9.284], [10.055, 2.139, 2.019], [4.616, 1.06, 3.29], [2.019, 0.361, 2.373], [0.321, 5.322, 1.537], [0.284, 10.048, 6.796], [9.029, 10.273, 9.547], [5.746, 5.448, 5.087]]}}, "structure_relaxed_by_dft": {"cubic_cell_side_angstrom": 10.53, "positions_angstrom": {"Al": [[7.354, 9.666, 5.26], [9.396, 0.184, 7.771], [0.39, 9.917, 4.964], [6.408, 10.326, 7.602], [8.121, 3.229, 8.5], [3.364, 6.228, 10.48], [2.528, 1.263, 0.918], [1.865, 4.378, 5.11], [3.315, 10.389, 3.444], [7.289, 2.156, 6.117], [2.881, 8.425, 5.714], [4.291, 3.428, 10.077], [6.844, 2.283, 0.714], [4.157, 2.302, 7.134], [1.053, 1.961, 2.988], [0.559, 6.871, 4.49], [5.795, 7.217, 5.842], [4.924, 0.382, 9.809], [5.701, 10.308, 2.36], [8.107, 7.707, 7.813], [10.306, 4.812, 10.308]], "Hf": [[2.132, 4.721, 2.165], [5.783, 4.76, 7.056], [4.561, 8.136, 8.602], [6.847, 5.619, 0.044], [8.417, 8.594, 3.001], [9.97, 1.394, 0.009], [1.16, 7.245, 8.038], [9.196, 5.3, 6.557], [7.828, 9.092, 0.111], [1.786, 10.382, 8.461], [8.783, 1.137, 3.339]], "La": [[0.958, 8.499, 1.138], [4.921, 6.966, 2.848], [5.45, 3.335, 3.708], [1.39, 3.407, 8.143], [8.933, 4.578, 2.662]], "O": [[2.655, 6.82, 1.437], [5.314, 1.106, 8.202], [3.582, 9.746, 9.656], [3.072, 4.529, 0.126], [6.69, 8.711, 1.753], [6.823, 4.493, 8.848], [4.243, 9.254, 2.476], [5.571, 2.823, 6.138], [0.835, 5.732, 9.278], [4.045, 4.753, 2.798], [2.215, 2.709, 1.804], [7.012, 8.043, 4.583], [8.647, 4.881, 0.314], [8.163, 2.484, 4.645], [8.204, 1.585, 7.564], [0.15, 1.277, 8.495], [1.093, 3.547, 3.772], [0.68, 4.822, 6.356], [4.276, 3.676, 8.325], [1.379, 7.488, 5.929], [9.528, 6.009, 4.593], [7.344, 6.485, 6.804], [7.439, 2.518, 2.308], [9.154, 7.835, 1.272], [4.279, 7.763, 4.971], [4.844, 6.492, 7.362], [5.069, 6.756, 10.373], [1.892, 5.837, 3.996], [5.695, 8.774, 6.964], [3.052, 3.437, 5.967], [2.735, 1.383, 7.644], [6.048, 0.662, 0.761], [2.888, 8.859, 7.415], [8.092, 9.422, 7.214], [9.693, 7.028, 7.505], [8.978, 10.286, 1.665], [5.768, 3.655, 0.46], [1.306, 0.4, 10.522], [6.574, 0.504, 5.952], [7.098, 10.387, 3.482], [0.168, 8.382, 3.605], [3.838, 1.742, 10.403], [0.386, 3.141, 10.263], [7.719, 3.881, 6.674], [7.667, 7.387, 9.507], [9.57, 4.205, 8.324], [8.139, 2.291, 10.067], [0.2, 0.983, 4.189], [2.937, 6.979, 9.015], [2.304, 9.808, 4.783], [9.042, 9.85, 4.657], [6.866, 5.678, 2.091], [6.162, 9.557, 9.328], [0.779, 8.691, 9.29], [10.056, 2.127, 2.008], [4.623, 1.058, 3.293], [2.01, 0.362, 2.385], [0.319, 5.308, 1.471], [0.275, 10.011, 6.786], [9.017, 10.261, 9.528], [5.737, 5.452, 5.087]]}}, "run_times": ["melt and quench on the learned potential PET-MAD-S 1.6 (with VASP's single points, to correct its pressure), 6 runs (98 to 101 atoms): 4,028 to 6,135 s each on 4 vCPUs (AMD EPYC, Intel Xeon).", "r²SCAN+rVV10 relaxation in VASP, 6 runs (98 to 101 atoms): 238 to 4,063 s each on 16 vCPUs (AMD EPYC, Intel Xeon).", "r²SCAN response to a field in VASP, 4 runs (98 to 101 atoms): 736 to 1,360 s each on 16 vCPUs (AMD EPYC, Intel Xeon).", "r²SCAN+rVV10 force constants in VASP, 4 runs (98 to 101 atoms): 296 to 514 s each on 16 vCPUs (AMD EPYC).", "r²SCAN+rVV10 elastic constants in VASP, 6 runs (98 to 101 atoms): 631 to 1,398 s each on 16 vCPUs (AMD EPYC, Intel Xeon).", "HSE06 levels in VASP, 4 runs (98 to 101 atoms): 200 to 314 s each on 16 vCPUs (AMD EPYC, Intel Xeon).", "r²SCAN optical spectrum in VASP, 4 runs (98 to 101 atoms): 405 to 1,732 s each on 16 vCPUs (AMD EPYC, Intel Xeon)."]}